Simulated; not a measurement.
{"material": "amorphous SiO₂/largely crystalline HfO₂ with an oxide layer of 75% Ce and 25% Eu", "family": "dipole layers between amorphous silica and largely crystalline hafnia", "design": {"dopant": "Eu", "codopant": "Ce", "share": 75}, "added_cations_1e14_per_cm2": {"Ce": 5.44, "Eu": 1.81}, "method": "Learned potentials made this structure. NEP89 quenched the two films, and PET-MAD relaxed them, and then, with every mass set to 25 u, melted the middle of the stack at 5000 K, held it at 3200 K for 4.5 ps, cooled it to 1400 K in 9 ps and then to 100 K, and relaxed it. r²SCAN in VASP at 420 eV (PAW, Γ point, dipole correction) then relaxed it for up to 12 steps, towards 0.12 eV/Å. Atoms tagged 0 stayed where the potentials put them, and those tagged 2 moved as one body. A threshold shift is the vacuum step of a blank, which is the same stack with a layer of HfO₂, less this stack's. The learned potential is poor for open 4f shells, so it melted Y in place of Eu, and only the DFT relaxation tells the two apart. There Eu is trivalent, with its 4f electrons held in the core, so their levels are left out of the gap. Our DFT code has no PAW file of Eu, Gd or Yb with 4f in the core, so VASP calculated these cells. The undoped ones are our DFT code's.", "check_against_measurements": "This method missed its check: for six elements, differences between mean shifts were 0.32 V off, where 0.25 was allowed and predicting no change gives 0.44. That supports a large change's direction, and not its size. The other quantities are unchecked. No measured shift was compared for Ce. No measured shift was compared for Eu.", "limits": "There is no silicon channel, gate metal or fixed charge, and the layer was put at the interface by hand. The potentials have no explicit long-range electrostatics. PET-MAD's energies favour large dipoles more than r²SCAN's do, so it probably exaggerates differences between layers. The slab's free faces can set its gap. The melt's height is fixed by an assumed volume for each oxide, which the added thickness mostly repeats.", "note": "This is one small glass. Its step scatters from glass to glass by 0.6 to 1.2 V, depending on the layer, so only the mean of many is a prediction. A state's shares are of its weight inside VASP's PAW spheres, and another division would give other shares.", "zero_of_the_shifts": "The blank only adds HfO₂ to HfO₂, which should shift nothing, yet its vacuum step lies 0.26 ± 0.05 V from that of the stack with no layer, for an unknown cause. So the zero of these shifts is unsure by about that much, and those from the blank were mostly more negative than the measured ones.", "threshold_shift_of_all_cells_V": {"mean": -0.483, "standard_error": 0.062, "cells": 123, "mean_from_the_stack_with_no_layer": -0.203}, "r2SCAN": {"vacuum_step_hafnia_less_silica_eV": -0.924, "slab_gap_eV": 0.638, "highest_filled_state_shares": {"O": 0.89, "Si": 0.0, "Hf": 0.1, "Eu": 0.0, "Ce": 0.01}, "lowest_empty_state_shares": {"O": 0.02, "Si": 0.0, "Hf": 0.0, "Eu": 0.0, "Ce": 0.98}, "threshold_shift_V": -0.601, "largest_force_left_eV_per_angstrom": 0.544, "dopants": {"Ce": {"effective_coordination_number": 4.65, "oxygen_bond_angstrom": 2.224, "share_of_its_oxygens_on_Si": 0.36, "share_of_its_oxygens_on_Hf": 0.68}, "Eu": {"effective_coordination_number": 5.66, "oxygen_bond_angstrom": 2.349, "share_of_its_oxygens_on_Si": 0.55, "share_of_its_oxygens_on_Hf": 0.55}}, "Si_O_Si_bridges": 42, "oxygens_on_one_Si": 13, "O_O_bonds": 0}, "structure_from_the_learned_potentials": {"cell_angstrom": [10.5, 10.5, 29.0], "elements": "O Si Si O O O Si O O O O Si O Si Si O Si Si O O O Si Si O O O O O O O O O Si O O O Si Si O O O Si O O O O Si O Si O Si O O O O Si O O Si Si O O Si Si O O Si O Si O O O Hf O O Hf O O Hf O O O Hf Hf Hf O O Hf O O Hf O O Hf O O O Hf O O O O O O Hf Hf O O O O O O O O O O O Hf Hf O O O O O O Hf Hf O O Hf O O Hf Hf Hf O O O O Hf O Hf Hf Hf Eu O O Ce Ce O O O Ce O O Ce Eu O Ce O O Ce O O O O O", "tags": "11011110011110101111101110110111100101000000001100000110011111001001000012212211222112212211122211111112211121121222122111212212221122222111122111111111111111111111111", "positions_angstrom": [[2.938, 0.999, 10.976], [1.554, 8.014, 9.14], [0.545, 3.571, 8.61], [0.323, 2.2, 12.273], [10.181, 4.193, 9.856], [8.443, 3.018, 11.515], [5.246, 9.349, 12.886], [4.433, 6.752, 5.023], [5.133, 9.379, 5.519], [7.923, 9.785, 10.0], [1.887, 3.896, 14.049], [9.72, 7.048, 10.773], [9.109, 8.26, 11.694], [8.955, 9.348, 6.659], [8.074, 9.494, 11.597], [5.259, 4.156, 5.079], [2.927, 9.883, 11.236], [9.526, 5.385, 16.798], [3.027, 6.027, 12.727], [4.321, 2.188, 9.061], [9.149, 5.557, 11.607], [8.358, 6.497, 7.913], [1.213, 5.042, 14.988], [4.47, 8.376, 13.986], [4.362, 9.202, 11.503], [4.256, 7.725, 7.46], [8.658, 6.417, 9.519], [0.023, 7.802, 9.517], [6.817, 6.023, 7.836], [6.775, 9.012, 12.427], [5.512, 9.181, 18.891], [5.502, 5.099, 18.083], [5.733, 1.225, 9.021], [9.848, 2.943, 7.635], [9.446, 10.3, 7.873], [0.259, 4.536, 16.178], [4.066, 5.213, 5.457], [3.038, 2.378, 10.058], [5.896, 3.523, 7.489], [5.955, 1.586, 5.563], [10.474, 4.151, 5.346], [6.244, 3.152, 5.943], [1.408, 8.662, 7.696], [2.59, 8.597, 5.456], [10.284, 9.016, 5.734], [8.441, 7.936, 7.233], [8.602, 4.413, 10.558], [9.677, 1.241, 10.018], [6.064, 0.06, 6.177], [7.864, 3.404, 5.756], [1.165, 8.214, 6.163], [2.559, 4.74, 5.009], [1.379, 4.453, 7.512], [7.363, 1.451, 8.611], [0.501, 5.998, 13.895], [1.242, 4.994, 5.96], [0.971, 6.608, 5.992], [2.507, 6.662, 9.082], [9.473, 1.709, 11.56], [8.586, 0.472, 9.079], [8.572, 0.478, 12.252], [7.232, 4.226, 9.675], [9.262, 3.897, 6.421], [3.867, 6.323, 8.25], [4.847, 5.464, 9.256], [5.434, 0.229, 7.677], [4.122, 8.143, 5.862], [2.266, 9.145, 10.01], [6.134, 4.733, 8.55], [9.126, 5.378, 7.063], [7.634, 10.082, 6.02], [3.843, 5.244, 7.056], [3.585, 1.96, 18.041], [5.584, 7.539, 22.174], [5.583, 10.262, 21.981], [0.804, 10.34, 16.581], [9.083, 7.539, 22.173], [7.335, 5.053, 23.936], [1.156, 7.308, 18.895], [3.908, 3.451, 19.794], [9.086, 10.262, 21.981], [0.333, 2.612, 23.986], [9.083, 3.76, 23.562], [5.628, 4.391, 20.015], [6.522, 1.072, 16.611], [3.832, 5.053, 23.936], [9.082, 2.288, 22.173], [3.661, 5.372, 16.992], [3.833, 7.861, 23.988], [7.333, 2.611, 23.991], [8.91, 5.17, 19.752], [0.243, 0.786, 20.368], [4.518, 0.841, 16.403], [9.085, 9.009, 23.564], [0.334, 7.861, 23.987], [0.334, 10.304, 23.938], [6.49, 9.623, 15.929], [1.906, 4.042, 19.922], [2.133, 5.486, 18.5], [2.163, 8.896, 15.547], [7.17, 6.308, 20.226], [3.797, 0.776, 20.23], [9.92, 6.551, 17.871], [0.332, 5.054, 23.936], [2.084, 3.759, 23.562], [5.76, 0.333, 19.829], [5.959, 4.271, 12.613], [7.824, 0.25, 17.922], [7.333, 10.302, 23.938], [7.033, 7.215, 17.611], [4.919, 5.236, 15.302], [9.085, 5.013, 21.978], [1.857, 2.296, 19.03], [2.084, 10.262, 21.981], [5.584, 5.013, 21.98], [5.584, 2.288, 22.175], [7.464, 1.034, 20.434], [5.584, 3.76, 23.563], [7.333, 6.424, 22.462], [2.342, 6.042, 15.599], [0.19, 6.402, 20.352], [7.524, 3.704, 19.977], [2.084, 2.287, 22.173], [3.36, 3.445, 16.835], [3.834, 2.612, 23.989], [3.833, 1.173, 22.464], [4.323, 4.609, 13.485], [7.334, 7.861, 23.99], [2.083, 5.013, 21.979], [2.084, 9.009, 23.563], [2.571, 0.109, 17.795], [4.143, 7.358, 17.449], [0.333, 6.423, 22.461], [5.584, 9.009, 23.564], [0.332, 1.173, 22.463], [2.083, 7.539, 22.171], [3.833, 10.303, 23.939], [0.778, 6.799, 11.495], [2.941, 3.552, 11.194], [1.926, 10.365, 19.746], [5.202, 0.329, 13.483], [7.333, 1.173, 22.464], [3.833, 6.424, 22.462], [5.534, 7.217, 18.978], [6.184, 2.079, 12.534], [10.259, 1.302, 17.455], [5.646, 1.834, 18.431], [2.11, 7.746, 13.697], [2.292, 1.635, 13.436], [5.872, 1.075, 10.629], [8.632, 4.391, 17.759], [1.661, 2.559, 9.19], [1.14, 4.823, 11.959], [8.532, 5.983, 15.695], [0.402, 9.115, 18.281], [8.346, 8.597, 16.897], [6.837, 4.701, 16.22], [6.998, 2.642, 15.569], [4.294, 9.212, 16.178], [9.769, 9.367, 15.681], [2.434, 8.474, 19.787], [9.229, 1.793, 19.138], [2.073, 9.781, 12.626], [10.382, 3.766, 19.881], [4.351, 6.179, 20.256], [1.507, 1.106, 15.16], [4.174, 2.634, 13.575]]}, "structure_after_r2SCAN": {"cell_angstrom": [10.5, 10.5, 29.0], "elements": "O Si Si O O O Si O O O O Si O Si Si O Si Si O O O Si Si O O O O O O O O O Si O O O Si Si O O O Si O O O O Si O Si O Si O O O O Si O O Si Si O O Si Si O O Si O Si O O O Hf O O Hf O O Hf O O O Hf Hf Hf O O Hf O O Hf O O Hf O O O Hf O O O O O O Hf Hf O O O O O O O O O O O Hf Hf O O O O O O Hf Hf O O Hf O O Hf Hf Hf O O O O Hf O Hf Hf Hf Eu O O Ce Ce O O O Ce O O Ce Eu O Ce O O Ce O O O O O", "tags": "11011110011110101111101110110111100101000000001100000110011111001001000012212211222112212211122211111112211121121222122111212212221122222111122111111111111111111111111", "positions_angstrom": [[2.955, 0.944, 11.046], [1.565, 8.031, 9.141], [0.545, 3.571, 8.61], [0.374, 2.116, 12.26], [10.11, 4.124, 9.849], [8.457, 2.869, 11.513], [5.177, 9.049, 12.744], [4.433, 6.752, 5.023], [5.133, 9.379, 5.519], [7.995, 9.688, 10.009], [2.029, 3.492, 13.965], [9.689, 6.918, 10.785], [9.114, 8.126, 11.766], [8.955, 9.348, 6.659], [8.121, 9.386, 11.599], [5.259, 4.156, 5.079], [2.975, 9.811, 11.188], [9.29, 4.476, 16.498], [2.869, 5.749, 12.682], [4.35, 2.119, 9.089], [9.007, 5.466, 11.582], [8.358, 6.497, 7.913], [1.091, 4.454, 14.898], [4.561, 7.864, 13.698], [4.382, 9.019, 11.303], [4.256, 7.725, 7.46], [8.688, 6.466, 9.488], [0.092, 7.81, 9.67], [6.817, 6.023, 7.836], [6.767, 9.021, 12.394], [5.389, 8.202, 18.634], [5.407, 4.19, 17.742], [5.752, 1.139, 9.064], [9.848, 2.943, 7.635], [9.446, 10.3, 7.873], [0.026, 3.67, 15.814], [4.066, 5.213, 5.457], [3.14, 2.32, 10.154], [5.896, 3.523, 7.489], [5.955, 1.586, 5.563], [10.474, 4.151, 5.346], [6.244, 3.152, 5.943], [1.408, 8.662, 7.696], [2.59, 8.597, 5.456], [10.284, 9.016, 5.734], [8.441, 7.936, 7.233], [8.549, 4.264, 10.598], [9.733, 1.156, 10.022], [6.064, 0.06, 6.177], [7.864, 3.404, 5.756], [1.165, 8.214, 6.163], [2.559, 4.74, 5.009], [1.379, 4.453, 7.512], [7.382, 1.402, 8.673], [0.394, 5.402, 13.778], [1.242, 4.994, 5.96], [0.971, 6.608, 5.992], [2.513, 6.678, 9.081], [9.531, 1.597, 11.569], [8.606, 0.412, 9.105], [8.656, 0.353, 12.273], [7.199, 4.198, 9.697], [9.262, 3.897, 6.421], [3.867, 6.323, 8.25], [4.847, 5.465, 9.26], [5.434, 0.229, 7.677], [4.122, 8.143, 5.862], [2.275, 9.227, 9.913], [6.134, 4.733, 8.55], [9.126, 5.378, 7.063], [7.634, 10.082, 6.02], [3.843, 5.244, 7.056], [3.416, 0.991, 17.714], [5.447, 6.486, 21.822], [5.445, 9.21, 21.629], [0.762, 9.379, 16.391], [8.946, 6.486, 21.821], [7.198, 4.0, 23.584], [1.019, 6.241, 18.519], [3.764, 2.453, 19.397], [8.949, 9.209, 21.629], [0.196, 1.559, 23.634], [8.946, 2.707, 23.21], [5.497, 3.375, 19.644], [6.371, 0.201, 16.276], [3.695, 4.001, 23.584], [8.944, 1.236, 21.821], [3.499, 4.438, 16.845], [3.695, 6.809, 23.636], [7.196, 1.558, 23.639], [8.782, 4.16, 19.394], [0.149, -0.227, 20.042], [4.386, -0.195, 16.104], [8.948, 7.956, 23.212], [0.197, 6.808, 23.635], [0.197, 9.251, 23.586], [6.499, 8.851, 15.472], [1.727, 2.97, 19.651], [1.985, 4.403, 18.295], [2.241, 8.188, 15.274], [7.065, 5.321, 19.84], [3.628, -0.217, 19.93], [9.676, 5.551, 17.662], [0.195, 4.001, 23.584], [1.947, 2.706, 23.21], [5.576, -0.622, 19.516], [6.169, 4.002, 13.046], [7.654, -0.674, 17.53], [7.196, 9.249, 23.586], [6.668, 6.504, 17.055], [4.562, 4.814, 15.13], [8.948, 3.96, 21.626], [1.687, 1.329, 18.617], [1.947, 9.209, 21.629], [5.447, 3.96, 21.628], [5.447, 1.235, 21.823], [7.311, -0.013, 20.089], [5.447, 2.707, 23.211], [7.196, 5.371, 22.11], [1.953, 5.397, 15.863], [0.073, 5.355, 20.01], [7.386, 2.702, 19.628], [1.947, 1.235, 21.821], [3.361, 2.486, 16.432], [3.696, 1.559, 23.636], [3.696, 0.12, 22.112], [4.249, 4.307, 13.225], [7.197, 6.808, 23.638], [1.945, 3.96, 21.627], [1.946, 7.956, 23.211], [2.489, -0.913, 17.585], [3.91, 6.422, 17.358], [0.195, 5.37, 22.109], [5.447, 7.957, 23.212], [0.195, 0.12, 22.111], [1.946, 6.487, 21.819], [3.696, 9.25, 23.587], [0.707, 6.496, 11.497], [3.273, 3.498, 11.285], [1.813, 9.279, 19.478], [4.873, 0.004, 13.38], [7.195, 0.121, 22.112], [3.696, 5.371, 22.11], [5.452, 6.226, 18.709], [6.325, 1.7, 12.747], [10.063, 0.233, 17.165], [5.484, 0.864, 18.105], [1.745, 7.412, 13.396], [2.671, 1.11, 13.863], [5.876, 0.919, 10.657], [8.348, 3.462, 17.356], [1.71, 2.761, 9.418], [1.121, 4.38, 11.894], [8.418, 5.249, 15.385], [0.27, 8.084, 17.938], [8.258, 7.733, 16.458], [6.61, 3.972, 15.605], [6.826, 1.74, 15.116], [4.398, 8.092, 15.962], [9.903, 8.323, 15.302], [2.231, 7.388, 19.486], [9.076, 0.768, 18.873], [2.148, 9.543, 12.574], [10.203, 2.736, 19.516], [4.243, 5.148, 19.919], [1.508, 0.429, 15.262], [4.326, 2.388, 13.578]]}, "run_times": ["melt and quench of 2 cells with the learned potential PET-MAD, 64 runs (167 atoms): 2,068 to 5,262 s each on 4 vCPUs (AMD EPYC, Intel Xeon).", "r²SCAN relaxation in VASP, 128 runs (167 atoms): 1,281 to 13,931 s each on 16 vCPUs (AMD EPYC, Intel Xeon).", "HSE06 single point in VASP, 4 runs (167 atoms): 1,666 to 3,541 s each on 16 vCPUs (AMD EPYC, Intel Xeon)."]}